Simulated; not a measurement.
{"formula": "BiClF2", "space_group": "Cmcm", "property": "refractive index and optical absorption", "method": {"name": "r²SCAN with spin–orbit coupling, by independent particles, with the shift that would give HSE06's gap without the coupling, and without excitons, local fields or phonons", "program": "dft", "known_error": "In our tests it missed 15 measured gaps of compounds of Tl, Pb or Bi by 0.4 eV on average, mostly too low, and eight refractive indices were 4% too high."}, "notes": ["Each transition is smeared by 0.1 eV, which limits how well an onset is placed.", "The remaining notes are on the crystal's structure and ground state.", "Without spin–orbit coupling, the gap in r²SCAN+rVV10 of a compound of Pb, Bi or Po can be far wider than the real one, as it is in PbTe and Bi₂Te₃.", "With spin–orbit coupling a gap in r²SCAN+rVV10 is usually too narrow, so it needn't be nearer the real one than the gap without."], "caution": "The crystal's structure or ground state is in some doubt; see the notes after the results.", "values": {"refractive_index_at_long_wavelengths": 2.15, "electronic_permittivity": 4.6, "refractive_index_at_589_nm": 2.24, "refractive_index_at_589_nm_by_polarisation": {"along a": 2.2, "along b": 2.53, "along c": 1.97}, "birefringence_at_long_wavelengths": 0.443, "birefringence_at_589_nm": 0.556, "abbe_number": 15, "onset_of_direct_absorption_at_1_per_μm_eV": 3.84, "onset_above_band_gap_eV": 0.07, "onset_of_direct_absorption_at_10_per_μm_eV": 3.92, "direct_absorption_at_589_nm_per_μm": 0, "efficiency_of_an_ideal_solar_cell_0.5_μm_thick_by_direct_absorption_percent": 0.2}, "structure": {"cell": {"a": 3.867, "b": 9.882, "c": 7.103}, "sites": [["Bi", "4c", 0, 0.2577, 0.25], ["Cl", "4c", 0, 0.5469, 0.25], ["F", "8f", 0, 0.1762, 0.5661]], "relaxed_in": "r²SCAN+rVV10", "starting_structure": "a calculated one, made by putting other elements into a structure from the Materials Project or the Crystallography Open Database and relaxing it with the learned potential PET-OMat"}, "ground_state": {"method": "r²SCAN+rVV10", "program": "dft", "energy_above_hull_meV_per_atom": 14, "magnetic_order": "none"}, "notes_on_the_results": {"notes": ["Every transition is moved up by 0.54 eV, which without the coupling would make the least direct gap 4.63 eV, as in HSE06. The coupling narrows r²SCAN's least direct gap by 0.79 eV, to 3.30 eV, which the shift makes 3.84 eV. It narrows r²SCAN's band gap by 0.76 eV, and the same change turns the 4.54 eV in HSE06 into 3.78 eV.", "The polarisations' onsets lie close together: their spread, from where one reaches 1 per μm to where all do, is 0.07 eV.", "Up to 11 eV, the mean ε₂, smoothed by 0.1 eV, has 5 peaks, of which the lowest in energy and the most prominent are 5.6 at 5.0 eV, 4.4 at 5.8 eV, 5.1 at 7.1 eV and 4.7 at 8.5 eV.", "Without the coupling, by the same functional and shift, absorption would reach 1 per μm at 4.64 eV, which is 0.10 eV above its band gap of 4.54 eV; the spread between polarisations would be 0.61 eV; the index at 589 nm would be 2.13; the Abbe number would be 23.1; a film's efficiency would be 0.0%.", "The remaining notes are on the crystal's structure and ground state.", "The crystal's strongest bonds, judged by their lengths, formed layers before its relaxation, and now form a three-dimensional network."]}, "run_times": {"this_property": ["r²SCAN single point, 2 runs (8 atoms): 5 s (72 k-points) and 10 s (288 k-points) on 4 vCPUs (Intel Xeon).", "r²SCAN single point with band energies, 2 runs (8 atoms, 72 k-points): 10 s (bands at 14 k-points) and 20 s (bands at 100 k-points) on 4 vCPUs (Intel Xeon).", "HSE06 single point with band energies (8 atoms, 48 k-points, bands at 4 k-points): 8 s on 16 vCPUs (AMD EPYC).", "r²SCAN+SOC single point with band energies (8 atoms, 72 k-points, with a search for the band edges over many further k-points): 12 s on 16 vCPUs (Intel Xeon).", "r²SCAN+SOC single point with independent-particle optics (8 atoms, 144 k-points, 9,216-point k-mesh for the optics, 128 bands): 12 min on 16 vCPUs (Intel Xeon).", "r²SCAN single point with independent-particle optics (8 atoms, 144 k-points, 9,216-point k-mesh for the optics, 64 bands): 61 s on 16 vCPUs (Intel Xeon).", "r²SCAN single point with independent-particle optics (8 atoms, 120 k-points, 60-point k-mesh for the optics, 64 bands, k·p interpolation between the k-points): 50 s on 4 vCPUs (Intel Xeon).", "Together these used 3.8 vCPU-hours."]}}